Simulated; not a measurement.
{"formula": "SrPdPtO6", "space_group": "P312", "property": "magnetic ground state among collinear orders", "method": {"name": "r²SCAN", "program": "dft", "known_error": "On insulators without a U in our tests, it told rightly whether a magnet has a net moment or is an antiferromagnet in 124 of 135, missed measured ordered moments by 0.4 μB on average, and gave an order to 9 of 22 that really have none. Its competing phases and elements may have used any of our builds. Put on one zero, their energies agreed within 0.13 meV per atom in nine of ten, but about one magnetic run in fifty ended in another state."}, "notes": ["The moments are spins alone, and a site's is that within a sphere whose radius is about 0.4 of its atom's shortest bond.", "The values with spin–orbit coupling rest on a further run, with no atom moved and the spins started along c. All the others leave it out.", "With spin–orbit coupling a gap in r²SCAN is usually too narrow, so it needn't be nearer the real one than the gap without.", "The magnetic orders were compared without spin–orbit coupling, which is strong on Pt, and can change which is lowest."], "caution": "Some of these results are doubtful; see the notes after them.", "values": {"magnetic_order": "antiferromagnetic", "kind_of_order_is_decided_in_this_method": true, "net_moment_μB_per_formula_unit": 0.0, "site_moments_μB": {"Pd": [0.14, -0.14], "Pt": [0.46, -0.46], "O": [0.18, -0.18]}, "with_spin_orbit": {"sizes_of_spin_moments_μB": {"Pt": 0.41, "O": 0.16}}, "without_it_on_the_same_k_points": {"sizes_of_spin_moments_μB": {"Pt": 0.46, "O": 0.18}}, "list_of_orders": [{"order": "the ground state's order (spins opposed in none of the Pt–Pt pairs at 5.20 Å and all at 5.37 Å)", "energy_meV_per_magnetic_atom": -8.2}, {"order": "parallel spins", "energy_meV_per_magnetic_atom": 0}, {"order": "spins opposed in 1/3 of the Pt–Pt pairs at 5.20 Å and none at 5.37 Å", "energy_meV_per_magnetic_atom": 8.0}, {"order": "spins opposed in 2/3 of the Pt–Pt pairs at 5.20 Å and none at 5.37 Å", "energy_meV_per_magnetic_atom": 17.4}]}, "structure": {"cell": {"a": 5.203, "c": 5.373}, "sites": [["Sr", "1a", 0, 0, 0], ["Pd", "1d", "1/3", "2/3", 0.5], ["Pt", "1f", "2/3", "1/3", 0.5], ["O", "6l", 0.3747, 0.0034, 0.7018]], "relaxed_in": "r²SCAN", "starting_structure": "a calculated one from the Alexandria database"}, "ground_state": {"method": "r²SCAN", "program": "dft", "energy_above_hull_meV_per_atom": 82}, "notes_on_the_results": {"notes": ["By their coarse meshes of k-points, the list's energies can be several meV off.", "Spins are parallel out to 5.20 Å, and opposed in all of the Pt–Pt pairs at 5.37 Å and in all at 7.48 Å. The spins form alternating (001) layers, 5.4 Å apart.", "This is the lowest state found from 15 collinear starts. The list's distances and energies, per Pt, are from rougher runs with fewer k-points, on the structure relaxed from parallel spins. With the full k-points, and relaxed only where that promised a gain, this state lies 7.9 meV per Pt below parallel spins. Relaxing this order promised next to no gain, so its structure is the one to which the parallel start relaxed. The list leaves out further states, from +18.8 up.", "Without a U, the gap in r²SCAN of a compound with moments on an open d shell can be several times too narrow."]}}